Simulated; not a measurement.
{"material": "amorphous Si₆₇La₂₃B₅Mg₅ oxide", "family": "silicate glasses and oxynitrides", "design": {"base": "Si", "second": "B", "second_percent": 5, "third": "La", "third_percent": 23, "fourth": "Mg", "fourth_percent": 5, "nitrogen": 0}, "nominal_atomic_percent": {"B": 1.78, "La": 8.19, "Mg": 1.78, "O": 64.41, "Si": 23.84}, "method": "One cell of this glass, which learned potentials quenched from the melt and DFT then relaxed. One cell's values scatter about the glass's. Springs kept the hot anions from pairing. So fast a quench leaves more disorder than a real glass has, and the composition may really crystallise or unmix. VASP then calculated the cells in r²SCAN+rVV10 at one k-point, without spin. A cell counts as relaxed if no force is over 0.15 eV/Å. A learned potential proposes how the ions follow a strain or a field, and directions in which it slides are pinned. That can leave one cell's modulus a fifth too high. The moduli are Voigt's averages, an upper bound. Neighbours are counted within 1.32 times the cation's usual distance to its three nearest anions, and their means are over the cations. The mean bond length averages each kind of bond's median. The formation energy is from the elements' crystals and molecules, whose runs had their own cutoff and k-meshes, with no correction. The electrons' responses are plain r²SCAN's. The spectrum is of independent electrons on a finer mesh, with the empty bands raised by HSE06's shift. Tauc's line is fitted where α is 30,000 to 200,000 per cm, and no gap is given where it ends well below the cells' lowest transitions. The index is at 633 nm, from ε∞ in a finite field, with that spectrum's dispersion.", "check_against_measurements": {"summary": "Against measurements on dense films and bulk glasses of oxides and oxynitrides, this method's mean error, and its root-mean-square error in a change, were: density 1% low and 5% (45 cases); Young's modulus 18% low and 21% (29 cases); index 1% high and 3% (34 cases); dielectric constant κ 3% low and 37% (76 cases); Tauc gap 13% low and 23% (31 cases, and 1 with no value). Over amorphous materials of all sorts, they were 1% high and 2% for 50 bond lengths, and 1% high and 13% for 53 coordination numbers. No formation energy or thermal conductivity was compared.", "properties": {"density": {"bar": "met", "least_change_taken_as_resolved": "12%"}, "Young's modulus": {"bar": "missed, with an error in a change of 21% (23% among films), against a bar of 11% and 64% for predicting no change", "least_change_taken_as_resolved": "26%"}, "refractive index": {"bar": "missed, with an error in a change of 4.1% among films, against a bar of 3.5% and 19% for predicting no change", "least_change_taken_as_resolved": "7%"}, "dielectric constant κ": {"bar": "missed, with an error in a change of 37% (45% among films), against a bar of 15% and 90% for predicting no change", "least_change_taken_as_resolved": "57%"}, "Tauc gap": {"bar": "missed, with an error in a change of 23%, against a bar of 9% and 39% for predicting no change", "least_change_taken_as_resolved": "26%"}, "mean bond length": {"bar": "missed, with an error in a change of 2.7% among films, against a bar of 2% and 22% for predicting no change", "least_change_taken_as_resolved": "4%"}, "mean coordination number": {"bar": "missed, with an error in a change of 13% (15% among films), against a bar of 10% and 69% for predicting no change", "least_change_taken_as_resolved": "17%"}}}, "atoms_in_the_cell": {"B": 2, "La": 8, "Mg": 2, "O": 65, "Si": 24}, "density_g_per_cm3": 3.307, "youngs_modulus_gpa": 73.586, "mean_coordination": 4.75, "mean_bond_length_angstrom": 1.95, "formation_energy_ev_per_atom": -3.125, "static_dielectric_constant": 7.224, "refractive_index": 1.62, "tauc_gap_ev": 6.553, "bulk_modulus_gpa": 44.399, "shear_modulus_gpa": 30.065, "electronic_dielectric_constant": 2.59, "hse06_gap_between_levels_at_gamma_ev": 5.734, "failures": [], "structure_from_the_learned_potential": {"cubic_cell_side_angstrom": 11.4, "positions_angstrom": {"B": [[2.55, 3.564, 1.186], [1.221, 1.537, 10.29]], "La": [[4.191, 7.314, 3.889], [4.128, 7.963, 0.489], [10.399, 7.988, 7.702], [10.448, 4.348, 8.95], [7.373, 9.115, 5.389], [11.372, 7.269, 0.692], [10.905, 2.49, 1.098], [4.013, 4.606, 6.853]], "Mg": [[1.3, 2.558, 5.947], [4.854, 10.807, 1.872]], "O": [[2.043, 7.787, 2.331], [11.094, 4.551, 4.43], [1.416, 0.893, 0.134], [7.076, 2.272, 3.501], [8.875, 0.648, 2.508], [4.689, 8.976, 2.393], [4.081, 8.006, 8.731], [8.88, 6.477, 8.556], [11.078, 5.764, 6.939], [2.499, 5.538, 9.083], [6.63, 0.216, 1.864], [7.289, 0.429, 8.46], [5.78, 2.991, 7.161], [10.0, 0.294, 0.378], [6.523, 4.104, 0.699], [0.602, 6.913, 4.825], [2.062, 1.199, 9.28], [8.494, 3.257, 7.67], [11.102, 5.074, 1.645], [1.82, 4.54, 5.821], [8.602, 9.658, 7.39], [1.988, 7.462, 10.876], [7.651, 4.694, 4.364], [0.027, 6.432, 9.677], [3.683, 3.308, 9.305], [4.607, 0.945, 8.816], [6.837, 3.049, 9.704], [10.974, 2.852, 7.003], [9.824, 8.325, 5.368], [3.09, 9.69, 6.884], [10.317, 8.968, 10.956], [9.709, 10.898, 9.299], [2.925, 0.358, 2.419], [11.125, 8.651, 3.015], [6.594, 5.135, 8.233], [0.233, 2.458, 10.216], [9.792, 6.51, 3.349], [4.884, 6.015, 1.891], [5.316, 5.472, 5.202], [5.676, 9.989, 9.207], [3.734, 0.022, 4.889], [1.597, 7.91, 8.193], [8.049, 10.438, 0.037], [4.994, 9.056, 5.227], [7.222, 11.133, 4.473], [5.963, 7.785, 10.573], [2.137, 4.211, 11.363], [3.318, 7.009, 6.37], [6.566, 7.791, 7.959], [1.172, 10.082, 1.42], [2.932, 2.322, 7.056], [5.487, 10.955, 6.788], [4.478, 5.27, 10.867], [1.791, 10.015, 4.0], [3.6, 10.559, 0.301], [9.314, 3.71, 2.807], [6.735, 7.268, 4.017], [9.047, 2.554, 5.154], [7.703, 6.424, 6.22], [3.933, 3.581, 1.412], [9.057, 3.99, 10.87], [1.372, 1.26, 4.53], [7.938, 1.871, 0.354], [1.617, 2.982, 1.903], [9.382, 0.761, 7.013]], "Si": [[3.201, 4.55, 10.202], [6.824, 5.944, 4.904], [1.286, 9.135, 2.754], [9.603, 10.391, 10.849], [3.329, 1.882, 8.534], [2.371, 0.178, 4.005], [4.279, 10.303, 5.916], [1.576, 6.855, 9.461], [8.227, 3.279, 3.981], [0.501, 5.428, 5.585], [7.4, 0.692, 3.253], [8.701, 11.121, 8.045], [10.651, 7.627, 4.21], [2.3, 11.186, 0.961], [5.635, 8.383, 9.163], [8.25, 0.398, 0.962], [9.492, 2.329, 6.676], [5.035, 4.728, 0.959], [5.749, 11.335, 8.339], [3.086, 8.154, 7.436], [7.458, 6.432, 7.827], [10.35, 4.992, 3.055], [6.886, 3.492, 8.153], [7.595, 3.319, 11.117]]}}, "structure_relaxed_by_dft": {"cubic_cell_side_angstrom": 11.329, "positions_angstrom": {"B": [[2.55, 3.513, 1.272], [1.192, 1.508, 10.196]], "La": [[4.084, 7.309, 3.899], [4.193, 7.875, 0.447], [10.309, 7.984, 7.821], [10.382, 4.314, 8.881], [7.321, 9.065, 5.415], [11.283, 7.268, 0.703], [10.866, 2.503, 1.084], [3.965, 4.54, 6.811]], "Mg": [[1.25, 2.529, 5.899], [4.832, 10.737, 1.82]], "O": [[1.992, 7.716, 2.323], [10.994, 4.552, 4.437], [1.435, 0.928, 0.135], [7.025, 2.218, 3.357], [8.856, 0.535, 2.508], [4.637, 8.92, 2.349], [4.091, 7.942, 8.693], [8.795, 6.381, 8.479], [11.055, 5.766, 6.96], [2.484, 5.469, 9.064], [6.637, 0.152, 1.759], [7.252, 0.513, 8.473], [5.694, 2.892, 7.181], [10.044, 0.248, 0.4], [6.53, 4.056, 0.796], [0.61, 6.896, 4.807], [1.984, 1.104, 9.171], [8.393, 3.232, 7.681], [11.079, 5.101, 1.64], [1.807, 4.502, 5.784], [8.529, 9.632, 7.472], [2.005, 7.395, 10.86], [7.427, 4.725, 3.961], [0.026, 6.381, 9.673], [3.608, 3.214, 9.281], [4.537, 0.868, 8.806], [6.755, 3.014, 9.732], [10.845, 2.845, 6.919], [9.739, 8.267, 5.42], [3.105, 9.692, 6.903], [10.346, 8.949, 10.568], [9.748, 11.107, 9.182], [2.929, 0.355, 2.4], [11.034, 8.669, 3.055], [6.463, 5.072, 8.215], [0.227, 2.454, 10.119], [9.722, 6.508, 3.332], [4.852, 5.98, 1.915], [5.216, 5.411, 5.133], [5.737, 9.887, 9.125], [3.728, 0.107, 4.893], [1.596, 7.881, 8.2], [8.087, 10.381, 11.237], [4.939, 9.04, 5.195], [7.072, 11.038, 4.411], [6.036, 7.65, 10.441], [2.132, 4.134, 0.031], [3.267, 6.996, 6.335], [6.528, 7.693, 7.774], [1.159, 10.028, 1.422], [2.881, 2.275, 7.001], [5.515, 10.923, 6.752], [4.481, 5.164, 10.832], [1.868, 9.924, 3.998], [3.585, 10.491, 0.257], [9.297, 3.689, 2.74], [6.641, 7.29, 4.054], [8.833, 2.741, 5.125], [7.665, 6.123, 6.126], [3.938, 3.519, 1.486], [9.011, 4.019, 10.81], [1.31, 1.218, 4.498], [8.026, 1.866, 0.388], [1.607, 2.964, 2.007], [9.195, 0.785, 6.804]], "Si": [[3.181, 4.468, 10.183], [6.72, 5.881, 4.796], [1.278, 9.085, 2.761], [9.65, 10.393, 10.656], [3.271, 1.806, 8.475], [2.375, 0.191, 3.987], [4.274, 10.3, 5.901], [1.577, 6.798, 9.443], [8.1, 3.306, 3.821], [0.499, 5.421, 5.583], [7.352, 0.63, 3.184], [8.652, 11.151, 7.985], [10.568, 7.61, 4.233], [2.294, 11.119, 0.941], [5.671, 8.283, 9.052], [8.276, 0.347, 0.93], [9.344, 2.376, 6.59], [5.033, 4.667, 1.018], [5.743, 11.272, 8.317], [3.07, 8.136, 7.419], [7.39, 6.297, 7.718], [10.299, 4.993, 3.038], [6.789, 3.429, 8.172], [7.584, 3.304, 11.102]]}}, "run_times": ["melt and quench on the learned potential PET-MAD-S 1.6 (with VASP's single points, to correct its pressure), 6 runs (99 to 101 atoms): 6,932 to 10,114 s each on 4 vCPUs (AMD EPYC).", "r²SCAN+rVV10 relaxation in VASP, 6 runs (99 to 101 atoms): 289 to 2,607 s each on 16 vCPUs (AMD EPYC, Intel Xeon).", "r²SCAN response to a field in VASP, 4 runs (99 to 101 atoms): 2,161 to 2,559 s each on 16 vCPUs (AMD EPYC).", "r²SCAN response to a field in VASP (again, by damped steps, as the Born charges had missed their sum rule) (101 atoms): 2,897 s on 16 vCPUs (AMD EPYC).", "r²SCAN+rVV10 force constants in VASP, 4 runs (99 to 101 atoms): 567 to 1,210 s each on 16 vCPUs (AMD EPYC, Intel Xeon).", "r²SCAN+rVV10 elastic constants in VASP, 6 runs (99 to 101 atoms): 1,304 to 2,407 s each on 16 vCPUs (AMD EPYC, Intel Xeon).", "HSE06 levels in VASP, 4 runs (99 to 101 atoms): 181 to 308 s each on 16 vCPUs (AMD EPYC, Intel Xeon).", "r²SCAN optical spectrum in VASP, 4 runs (99 to 101 atoms): 658 to 961 s each on 16 vCPUs (AMD EPYC, Intel Xeon)."]}